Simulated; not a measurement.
{"conductor": "MoSi2 (C11b)", "boundary": "(112)[1-10] symmetric tilt boundary", "disorientation_deg": 60, "guest": "Ti in place of Mo", "series": ["The resistance that guests add to the (112)[1-10] symmetric tilt boundary of MoSi2 (C11b)", "The resistance that Ti adds to conductors' grain boundaries"], "method": "Landauer transmission at zero bias between two semi-infinite perfect crystals, from plane-wave PAW DFT in our DFT code, in r²SCAN, PBEsol and LAK (the meta-GGA of Lebeda, Aschebrock and Kümmel), all on one structure. The junction's potential comes from a slab of 107 atoms, with about 25 Å or more of each crystal, k-points that span 38 Å or more, a Gaussian smearing of 0.1 eV and no search for lower electronic states. The program then solved that slab again with Fermi–Dirac occupations at 300 K, on k-points that it chose for an error of 1% in the resistance (676 inequivalent ones in r²SCAN, where the table of runs counts the first run's). Each crystal's potential comes from a bulk run of its own. The plane waves fade out smoothly around 450 eV in r²SCAN, 330 eV in PBEsol and 570 eV in LAK. The conductance per area, G, is averaged over the electrons' energies at 300 K, with the atoms at rest, and is summed over 1,262 inequivalent k-points in r²SCAN, which the program refined. With G₁ and G₂ the perfect crystals' ballistic conductances, the specific resistance is 1/G − (1/G₁ + 1/G₂)/2, a formula that takes the arriving electrons' directions to be randomised. 1 fΩ m² is 10⁻¹⁵ Ω m². Those sizes and methods are of the cell with 4.89 guests per nm². The clean boundary has the same cutoffs, in its own repeat.", "structure_found_by": "The clean boundary is flat, ordered and at 0 K. 1,605 trials on interatomic potentials, ranked by the learned potential PET-MAD, proposed its forms, at the crystal's own composition. r²SCAN relaxed the best in a periodic bicrystal, whose boundaries are about 14 Å apart, and this is the lowest that ended soundly, or the simplest that ties with it. It was then set between two perfect crystals at r²SCAN's lattice, which were held at the offset of that bicrystal's grains, and r²SCAN relaxed the 21 Å between them again, in a slab with about 7 Å or more of each. At 1.22 guests per nm², a learned potential proposed the guest's sites, r²SCAN relaxed 2 of them, and the lowest sound one was taken. Each denser cell starts from that site in a smaller repeat, with no new search, so it needn't be the lowest form at its coverage, and whether it would form wasn't calculated. Every cell was relaxed as a bicrystal with guests at one of its two boundaries, whose grains could part and slide, and then between perfect crystals as the clean one was. The guests are an ordered array, and not a random one. The dilute guest had no moment over 0.1 μB, so no cell has spin.", "tests": "On 15 ordered grain boundaries in 11 conductors, 25 Å of each crystal in the slab changed the resistance by at most 0.5%. Relaxing a region about 10 Å thicker around each of those boundaries changed its resistance by at most 2%. As a second code, SIESTA with TBtrans repeated 200 of our smaller ordered boundaries in PBEsol, on the same structures and by the same formula. Of those, 95 had a guest, and 183 were drawn at random. It gave no result on 2 more. Our DFT code's whole resistance differed from SIESTA's by a median 1.3%, and by at most 20%. In seven null tests, in which the guest was the host's own atom in a shaken supercell, the resistance came within 1.5% of the clean boundary's, and our margin for a real change is twice that. Without the refined run, what the guests add in the main method moved by a median 0.2% of the clean boundary's resistance, and by at most 3%, in 51 cells of 19 cases. A null test at copper's coherent twin was then 3.6% off, so without that run the margin is 7% at a boundary that reflects under a tenth. None of those 51 cells was of this crystal.", "lab_check": "We found no usable measurement of what a known amount of an impurity adds to a boundary's resistance. On elemental metals' clean boundaries this method missed its lab check, as in earlier studies, since real polycrystals resisted up to several times as much.", "the_dilute_site": {"about": "In r²SCAN, PBEsol and RPBE, on r²SCAN's structures, scaled to each method's lattice, at a fixed length and at 0 K. A negative energy favours the boundary over the guest's lowest such site in the bulk. That form was also relaxed in a larger cell, of 432 sites, and these energies count from there. In 20 tests, twice the area moved such an energy by about 0.04 eV on average (3 to 6% of the mean size), and by 0.2 eV at most. The lab check above isn't of these energies.", "sort": "in place of Mo", "distance_from_the_boundary's_plane_A": 0.0, "segregation_energy_eV": {"r²SCAN": -0.91, "PBEsol": -0.83, "RPBE": -0.82}}, "by_coverage": [{"guests_per_nm2": 1.22, "guests'_spacing_along_their_rows_and_between_those_A": [9.1, 9.1], "doubts": ["Some of these results are doubtful; see the notes after them."], "results": {"r²SCAN": {"specific_resistance_fOhm_m2": 33.0, "conductance_per_fOhm_m2": 0.02457, "perfect_crystal's_ballistic_conductance_per_fOhm_m2": 0.13, "percent_of_channels_reflected": 81.1, "program's_estimate_of_the_k_sum's_error_in_the_conductance_percent": 1.0}, "PBEsol": {"specific_resistance_fOhm_m2": 28.2, "conductance_per_fOhm_m2": 0.02848, "perfect_crystal's_ballistic_conductance_per_fOhm_m2": 0.144, "percent_of_channels_reflected": 80.3, "program's_estimate_of_the_k_sum's_error_in_the_conductance_percent": 1.0}, "LAK": {"specific_resistance_fOhm_m2": 40.3, "conductance_per_fOhm_m2": 0.02043, "perfect_crystal's_ballistic_conductance_per_fOhm_m2": 0.116, "percent_of_channels_reflected": 82.4, "program's_estimate_of_the_k_sum's_error_in_the_conductance_percent": 1.0}}, "clean_boundary's_specific_resistance_fOhm_m2": {"r²SCAN": 14.8, "PBEsol": 13.7, "LAK": 16.4}, "added_resistance_fOhm_m2": {"r²SCAN": 18.2, "PBEsol": 14.5, "LAK": 24.0}, "added_as_percent_of_the_clean": {"r²SCAN": 122, "PBEsol": 106, "LAK": 146}, "agreement": "All 3 methods with a value have it raise the resistance, by 106% to 146%.", "in_r²SCAN": {"guest's_neighbours_within_1.25_times_its_shortest_bonds_A": {"Si": [2.57, 2.57, 2.67, 2.67, 2.72, 2.72, 2.72, 2.72, 2.75, 2.75]}, "widening_over_the_clean_boundary_A": 0.02, "grains'_slide_from_the_start_A": 0.0, "largest_change_in_a_distance_under_3.5_A_from_the_start_A": 0.0, "guest's_Bader_charge_e": 1.31}, "notes_on_the_results": {"doubts": ["In r²SCAN and PBEsol and LAK this cell or the clean one lacks the second, refined self-consistent run, so their difference is less sure.", "That matters more in this crystal. ", "In the transmission's longer slab r²SCAN leaves a force of 0.11 eV/Å on a relaxed atom.", "In r²SCAN, PBEsol and LAK: a crystal has few channels. "]}}, {"guests_per_nm2": 2.44, "guests'_spacing_along_their_rows_and_between_those_A": [6.4, 6.4], "doubts": ["Some of these results are doubtful; see the notes after them."], "results": {"r²SCAN": {"specific_resistance_fOhm_m2": 27.0, "conductance_per_fOhm_m2": 0.02882, "perfect_crystal's_ballistic_conductance_per_fOhm_m2": 0.13, "percent_of_channels_reflected": 77.8, "program's_estimate_of_the_k_sum's_error_in_the_conductance_percent": 1.0}, "PBEsol": {"specific_resistance_fOhm_m2": 26.0, "conductance_per_fOhm_m2": 0.03034, "perfect_crystal's_ballistic_conductance_per_fOhm_m2": 0.144, "percent_of_channels_reflected": 79.0, "program's_estimate_of_the_k_sum's_error_in_the_conductance_percent": 1.0}, "LAK": {"specific_resistance_fOhm_m2": 29.9, "conductance_per_fOhm_m2": 0.02598, "perfect_crystal's_ballistic_conductance_per_fOhm_m2": 0.116, "percent_of_channels_reflected": 77.7, "program's_estimate_of_the_k_sum's_error_in_the_conductance_percent": 1.0}}, "clean_boundary's_specific_resistance_fOhm_m2": {"r²SCAN": 14.8, "PBEsol": 13.7, "LAK": 16.4}, "added_resistance_fOhm_m2": {"r²SCAN": 12.2, "PBEsol": 12.3, "LAK": 13.5}, "added_as_percent_of_the_clean": {"r²SCAN": 82, "PBEsol": 90, "LAK": 83}, "agreement": "All 3 methods with a value have it raise the resistance, by 82% to 90%.", "in_r²SCAN": {"guest's_neighbours_within_1.25_times_its_shortest_bonds_A": {"Si": [2.58, 2.58, 2.67, 2.67, 2.73, 2.73, 2.74, 2.74, 2.76, 2.76]}, "widening_over_the_clean_boundary_A": 0.05, "grains'_slide_from_the_start_A": 0.0, "largest_change_in_a_distance_under_3.5_A_from_the_start_A": 0.06, "guest's_Bader_charge_e": 1.31}, "notes_on_the_results": {"doubts": ["In r²SCAN and PBEsol and LAK this cell or the clean one lacks the second, refined self-consistent run, so their difference is less sure.", "That matters more in this crystal. ", "In the transmission's longer slab r²SCAN leaves a force of 0.11 eV/Å on a relaxed atom.", "In r²SCAN, PBEsol and LAK: a crystal has few channels. "]}}, {"guests_per_nm2": 4.89, "guests'_spacing_along_their_rows_and_between_those_A": [4.5, 4.5], "doubts": ["Some of these results are doubtful; see the notes after them."], "results": {"r²SCAN": {"specific_resistance_fOhm_m2": 30.4, "conductance_per_fOhm_m2": 0.02624, "perfect_crystal's_ballistic_conductance_per_fOhm_m2": 0.13, "percent_of_channels_reflected": 79.8, "program's_estimate_of_the_k_sum's_error_in_the_conductance_percent": 0.9}, "PBEsol": {"specific_resistance_fOhm_m2": 31.0, "conductance_per_fOhm_m2": 0.0264, "perfect_crystal's_ballistic_conductance_per_fOhm_m2": 0.144, "percent_of_channels_reflected": 81.7, "program's_estimate_of_the_k_sum's_error_in_the_conductance_percent": 0.8}, "LAK": {"specific_resistance_fOhm_m2": 32.2, "conductance_per_fOhm_m2": 0.02449, "perfect_crystal's_ballistic_conductance_per_fOhm_m2": 0.116, "percent_of_channels_reflected": 79.0, "program's_estimate_of_the_k_sum's_error_in_the_conductance_percent": 0.8}}, "clean_boundary's_specific_resistance_fOhm_m2": {"r²SCAN": 14.8, "PBEsol": 13.6, "LAK": 16.3}, "added_resistance_fOhm_m2": {"r²SCAN": 15.7, "PBEsol": 17.4, "LAK": 15.9}, "added_as_percent_of_the_clean": {"r²SCAN": 106, "PBEsol": 128, "LAK": 98}, "agreement": "All 3 methods with a value have it raise the resistance, by 98% to 128%.", "in_r²SCAN": {"guest's_neighbours_within_1.25_times_its_shortest_bonds_A": {"Si": [2.59, 2.59, 2.71, 2.71, 2.75, 2.76, 2.76, 2.76, 2.79, 2.79]}, "widening_over_the_clean_boundary_A": 0.13, "grains'_slide_from_the_start_A": 0.01, "largest_change_in_a_distance_under_3.5_A_from_the_start_A": 0.12, "guest's_Bader_charge_e": 1.32}, "notes_on_the_results": {"doubts": ["In the transmission's longer slab r²SCAN leaves a force of 0.10 eV/Å on a relaxed atom.", "In r²SCAN, PBEsol and LAK: a crystal has few channels. "]}}], "the_boundary": {"about": "In r²SCAN, for the clean boundary in the periodic bicrystal. A bond joins unlike atoms within 3.28 Å. An atom is disturbed if its neighbours lie, as a root mean square, over a tenth of the shortest bond from their places in either grain.", "lattice_constants_A": [3.202, 3.202, 7.818], "energy_J_m2": 1.623, "excess_volume_A3_per_A2": 0.39, "repeat's_area_A2": 20.5, "the_boundary's_plane_is": "a mirror", "disturbed_atoms_per_nm2": 34.2, "net_bonds_missing_per_nm2": 9.8, "shortest_distances_A": {"bicrystal": {"Mo–Mo": 3.16, "Mo–Si": 2.44, "Si–Si": 2.26}, "bulk": {"Mo–Mo": 3.2, "Mo–Si": 2.6, "Si–Si": 2.58}}}, "structure_at_4.89_guests_per_nm2": {"guest's_place_among_the_atoms_between_counted_from_0": 15, "repeat_in_the_plane_A": [[4.528, 0.0, 0.0], [0.0, 4.5174, 0.0]], "lower_crystal": {"fills_the_heights_below_A": 3.788, "vectors_A": [[0.0, 4.5174, 0.0], [-4.528, 0.0, 0.0], [2.264, 1.1347, 1.9591]], "atoms_A": [["Mo", 1.132, 7.336, 4.111], ["Si", 1.132, 5.068, 5.424], ["Si", 1.132, 2.839, 6.715]]}, "atoms_between_A": [["Mo", 1.132, 2.816, 4.106], ["Si", 3.396, 1.696, 4.757], ["Si", 1.132, 0.545, 5.422], ["Mo", 3.396, 3.946, 6.066], ["Si", 1.132, 2.825, 6.719], ["Si", 3.397, 1.675, 7.395], ["Mo", 1.133, 0.554, 8.004], ["Si", 3.397, 3.955, 8.7], ["Si", 1.133, 2.804, 9.357], ["Mo", 3.397, 1.677, 9.992], ["Si", 1.133, 0.543, 10.576], ["Si", 3.397, 3.936, 11.374], ["Mo", 1.132, 2.796, 11.866], ["Si", 3.396, 1.737, 12.779], ["Si", 1.132, 0.487, 13.029], ["Ti", 3.395, 3.921, 14.167], ["Si", 1.13, 0.487, 15.305], ["Si", 3.394, 1.737, 15.555], ["Mo", 1.129, 2.796, 16.468], ["Si", 3.393, 3.936, 16.96], ["Si", 1.129, 0.543, 17.758], ["Mo", 3.393, 1.676, 18.342], ["Si", 1.129, 2.804, 18.977], ["Si", 3.393, 3.954, 19.634], ["Mo", 1.129, 0.554, 20.329], ["Si", 3.393, 1.675, 20.939], ["Si", 1.129, 2.825, 21.615], ["Mo", 3.393, 3.945, 22.268], ["Si", 1.129, 0.544, 22.912], ["Si", 3.394, 1.696, 23.577], ["Mo", 1.13, 2.815, 24.228]], "upper_crystal": {"fills_the_heights_above_A": 24.546, "vectors_A": [[0.0, -4.5174, 0.0], [4.528, 0.0, 0.0], [-2.264, -1.1347, 1.9591]], "atoms_A": [["Mo", 3.394, -2.812, 18.346], ["Si", 3.394, -0.544, 19.66], ["Si", 3.394, 1.685, 20.95]]}}, "run_times": ["r²SCAN relaxation between two leads, in our DFT code (53 atoms): 12 s on one H200.", "r²SCAN relaxation of a bicrystal and its third vector, in our DFT code, 2 runs (84 to 168 atoms): 74 to 79 s each on 32 vCPUs (AMD EPYC, Intel Xeon).", "r²SCAN relaxation of a bicrystal and its third vector, in our DFT code, 2 runs (84 to 168 atoms): 9 to 12 s each on one H200.", "r²SCAN relaxation between two leads, in our DFT code, 3 runs (53 to 212 atoms): 79 to 186 s each on 32 vCPUs (AMD EPYC, Intel Xeon).", "r²SCAN transmission in our DFT code, 2 runs (107 to 428 atoms): 366 to 1,155 s each on one H100.", "PBEsol transmission in our DFT code, 3 runs (107 to 428 atoms): 96 to 796 s each on one H100.", "LAK transmission in our DFT code, 2 runs (107 to 428 atoms): 1,537 to 1,840 s each on one H100.", "r²SCAN transmission in our DFT code, 2 runs (107 to 214 atoms): 742 to 12,957 s each on 32 vCPUs (AMD EPYC 9755, Intel Xeon).", "PBEsol transmission in our DFT code, 2 runs (107 to 214 atoms): 212 to 5,060 s each on 32 vCPUs (AMD EPYC).", "LAK transmission in our DFT code, 2 runs (107 to 214 atoms): 1,507 to 8,934 s each on 32 vCPUs (Intel Xeon).", "r²SCAN relaxation of a bicrystal and its third vector, in our DFT code, 2 runs (42 atoms): 14 to 40 s each on 16 vCPUs (AMD EPYC).", "r²SCAN transmission in our DFT code (107 atoms): 157 s on one H200.", "LAK transmission in our DFT code (107 atoms): 167 s on one H200."]}